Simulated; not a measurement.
{"formula": "TiIrGe", "space_group": "Pnma", "property": "Mössbauer parameters", "of": {"nucleus": "193Ir"}, "method": {"name": "r²SCAN", "program": "dft", "known_error": "These runs use's own PAW data, which differ from the ground state's."}, "notes": ["Spin–orbit coupling is left out, which can move the gradients at and beside Ir. In our tests it moved some heavy elements' by next to nothing, and Bi's in Bi₂Se₃ by over half."], "structure": {"cell": {"a": 6.295, "b": 3.943, "c": 7.363}, "sites": [["Ti", "4c", 0.0273, 0.25, 0.188], ["Ir", "4c", 0.1535, 0.25, 0.5612], ["Ge", "4c", 0.2598, 0.25, 0.8791]], "relaxed_in": "r²SCAN", "starting_structure": "a calculated one from the Materials Project"}, "values": {"sites": {"Ir": {"isomer_shift_mm_per_s": -0.09, "quadrupole_splitting_mm_per_s": -0.99, "Vzz_1e21_V_per_m2": -6.08, "asymmetry": 0.61, "Vzz_axis": "along c"}}}, "ground_state": {"method": "r²SCAN", "program": "dft", "energy_above_hull_meV_per_atom": 0, "magnetic_order": "none"}, "notes_on_the_results": {"notes": ["The parameters are for atoms at rest. Velocities are for the γ ray of 73 keV. The splitting has the sign of eQVzz, for the ground level's tabulated quadrupole moment Q of +751 mb (Stone, IAEA, INDC(NDS)-0833, 2021).", "By Löwdin's projections in the DFT code, Ir's d orbitals hold 8.08 electrons, and dxy + dx²−y² − (dxz + dyz)/2 − dz² is +0.01, with z along the axis of Vzz. These counts move charge from anions to cations, so they compare only between sites with like neighbours, and to about 0.03 electron. A positive imbalance makes Vzz more positive, but uneven p orbitals, which aren't counted, often outweigh it.", "The isomer shift is against Ir metal, from the density at the nucleus by a straight line that is fitted to the measured shifts of 7 sites. So few sites make the known error itself unsure, and five of them are complex ions, which we calculated in salts of our own choice."]}, "run_times": {"this_property": ["r²SCAN single point with electric field gradients (12 atoms, 1,008 k-points): 2.7 min on 4 vCPUs (Intel Xeon).", "r²SCAN single point with electric field gradients on a coarser k-mesh as a check (12 atoms, 480 k-points): 31 s on 4 vCPUs (Intel Xeon).", "r²SCAN single point (12 atoms, 480 k-points): 34 s on 4 vCPUs (AMD EPYC).", "Together these used 15 vCPU-minutes."]}}